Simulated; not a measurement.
{"formula": "CeZnPN", "space_group": "R-3m", "property": "band gap", "method": {"name": "HSE06, without phonons or spin–orbit coupling, but for the values that name the coupling", "program": "dft", "known_error": "In our three tests on gaps that end in an empty f level, HSE06 without spin–orbit coupling lay 0 to 1.1 eV above the measured optical gap."}, "notes": ["Coordinates of k are in the reciprocal axes of the conventional cell."], "structure": {"cell": {"a": 3.938, "c": 30.756}, "sites": [["Ce", "6c", 0, 0, 0.1209], ["Zn", "6c", 0, 0, 0.3033], ["P", "6c", 0, 0, 0.386], ["N", "6c", 0, 0, 0.1948]], "relaxed_in": "r²SCAN", "starting_structure": "a calculated one, made by putting other elements into a structure from the Materials Project or the Crystallography Open Database and relaxing it with the learned potential PET-OMat"}, "values": {"band_gap_eV": 1.17, "gap_type": "indirect", "valence_top_at": "zone-boundary point k = (0, 0, 1.5)", "conduction_bottom_at": "Γ", "least_direct_gap_eV": 1.23, "least_direct_gap_at": "Γ", "band_gap_with_spin_orbit_eV": 1.15}, "ground_state": {"method": "r²SCAN", "program": "dft", "energy_above_hull_meV_per_atom": 0, "band_gap_eV": 0.61, "magnetic_order": "none"}, "notes_on_the_results": {"notes": ["The gap with spin–orbit coupling is HSE06's, less the 0.02 eV that the coupling takes from the gap in r²SCAN on this structure."]}, "run_times": {"this_property": ["HSE06 single point with band energies (8 atoms, 121 k-points, bands at 4 k-points): 45 s on 16 vCPUs (AMD EPYC).", "r²SCAN+SOC single point with band energies (8 atoms, 121 k-points, with a search for the band edges over many further k-points): 8 s on 16 vCPUs (AMD EPYC).", "Together these used 14 vCPU-minutes.", "Of these, the runs added for a study of the band edges with spin–orbit coupling (methods run: r²SCAN+SOC) used 2.1 vCPU-minutes.", "A calculation may also rest on runs that weren't added for it."]}}